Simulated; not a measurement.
{"material": "amorphous Mg₇₀Cu₂₈.₅Au₁.₅", "nominal_atomic_percent": {"Au": 1.5, "Cu": 28.5, "Mg": 70.0}, "how_its_cells_were_made": "The learned potential PET-MAD-S 1.6 cooled 6 melts of about 100 atoms (starting temperature 1200 to 1400 K) at 13 to 15 K/ps, with its pressure corrected to DFT's, to 45% of their starting temperature, and then to 300 K in a few ps. VASP, in r²SCAN at one k-point, without spin, then relaxed each glass's atoms and volume at 0 K. So fast a quench leaves more disorder than a real glass has, and the composition may really crystallise or unmix.", "cell": "Number 1 of 6. One cell's values scatter about the glass's.", "atoms_in_the_cell": {"Au": 1, "Cu": 29, "Mg": 71}, "structure": {"method": "A learned potential's quench, relaxed in r²SCAN by VASP.", "cubic_cell_side_angstrom": 12.299, "positions_angstrom": {"Au": [[9.43, 0.79, 1.4]], "Cu": [[3.72, 2.18, 8.99], [5.76, 8.81, 0.72], [3.47, 12.14, 9.96], [11.9, 3.49, 3.75], [11.25, 7.12, 11.0], [6.18, 9.88, 7.27], [7.19, 10.19, 4.86], [6.53, 3.94, 2.96], [10.97, 9.54, 9.94], [3.14, 10.26, 1.43], [4.35, 9.76, 8.96], [1.5, 7.72, 7.27], [10.47, 5.4, 3.53], [9.64, 1.18, 5.89], [4.63, 6.64, 12.07], [9.81, 4.56, 8.85], [8.63, 2.64, 7.57], [9.97, 6.3, 6.65], [5.17, 1.7, 10.81], [7.22, 6.93, 0.07], [2.95, 5.8, 6.75], [0.78, 8.07, 9.78], [3.02, 9.88, 3.84], [8.48, 3.21, 0.66], [2.41, 4.35, 4.69], [1.43, 3.71, 0.61], [4.46, 2.55, 3.6], [3.71, 0.14, 2.64], [8.48, 5.39, 1.85]], "Mg": [[6.04, 6.41, 2.26], [1.6, 2.08, 10.72], [10.71, 7.78, 4.47], [1.83, 3.98, 8.26], [7.72, 3.36, 10.01], [7.58, 12.05, 6.68], [8.69, 10.03, 8.73], [3.55, 9.43, 6.41], [9.16, 7.15, 9.12], [11.25, 8.72, 7.46], [3.12, 6.94, 9.32], [1.84, 2.29, 3.05], [11.58, 12.0, 7.02], [3.55, 4.31, 11.05], [2.36, 12.22, 5.15], [10.72, 7.06, 1.41], [4.94, 11.58, 0.01], [7.6, 5.09, 7.39], [3.6, 7.83, 1.92], [9.24, 5.39, 11.54], [5.31, 0.07, 4.76], [7.65, 10.84, 0.96], [11.02, 4.02, 1.3], [8.09, 8.45, 2.76], [9.11, 2.97, 3.21], [6.29, 1.44, 2.06], [8.27, 0.01, 3.73], [5.44, 10.36, 2.77], [11.96, 6.08, 8.47], [11.41, 2.54, 8.38], [8.15, 8.2, 6.34], [9.92, 11.44, 11.57], [0.87, 8.58, 2.51], [12.18, 4.54, 10.86], [12.12, 12.04, 9.99], [6.29, 8.76, 10.41], [1.7, 10.17, 8.67], [3.72, 2.49, 6.18], [12.14, 1.24, 0.9], [6.15, 4.17, 0.27], [0.65, 2.45, 5.8], [1.97, 11.76, 12.06], [3.62, 1.96, 0.71], [9.87, 10.53, 5.3], [9.16, 0.59, 8.99], [8.04, 5.77, 4.48], [6.17, 1.95, 8.13], [10.55, 10.46, 2.17], [5.57, 8.16, 4.65], [3.65, 4.68, 2.04], [3.29, 9.09, 11.35], [9.13, 8.62, 11.76], [0.71, 9.71, 5.32], [5.39, 7.34, 7.53], [1.62, 6.57, 12.15], [4.75, 4.49, 8.14], [11.25, 0.84, 3.82], [2.62, 7.22, 4.65], [1.17, 11.46, 2.63], [0.27, 5.65, 5.64], [6.3, 5.94, 10.12], [1.75, 0.85, 8.02], [6.99, 2.62, 5.31], [4.98, 5.04, 4.97], [6.27, 11.63, 9.64], [10.19, 3.83, 5.86], [0.11, 9.42, 12.07], [4.36, 12.01, 7.51], [7.52, 1.04, 11.71], [10.26, 2.28, 11.2], [0.89, 5.51, 2.69]]}}, "density": {"method": "The volume that VASP's r²SCAN gave after the learned potential's quench.", "known_error": "Against 31 measured amorphous metals it was 3% high on average, and its root-mean-square error in a change was 9%.", "g_per_cm3": 3.36}, "resistivity": {"method": "Calculated by the Kubo–Greenwood formula, in r²SCAN without spin, by our plane-wave PAW DFT code, at 500 eV on a shifted 3×3×3 mesh. The formula's delta function is broadened to a half-width of 0.1 eV at 1/e of its height. The conductivity is averaged over the axes. The structure is VASP's relaxed one, with no thermal motion, so the temperature enters only by the Fermi function. Spin–orbit coupling, localisation beyond the cell, and a real sample's impurities, voids and surfaces are left out.", "known_error": "It narrowly missed our bar on 93 measured amorphous metals with under 40% of Mn, Fe and Co. It was about 10% low on average, and the root-mean-square error of the logarithm was 26% (32% among films), against 53% for one constant. By a split made afterwards, the 71 that are based on transition metals give 21% against 28%, with 83% of clearly different pairs in the right order, where our bar is 85%. All ten that measure over 300 µΩ cm came out at 0.4 to 0.7 of that. Only one of the 93 held nitrogen, and none was a boride or phosphide of an early transition metal.", "cautions": ["Some of these results are doubtful; see the notes after them."], "at_300_k_microohm_cm": 70.4, "at_other_broadenings_microohm_cm": {"0.05 eV": 92.0, "0.2 eV": 74.8, "0.4 eV": 78.4}, "notes_on_the_results": {"cautions": ["In this cell, the program found no broadening at which the conductivity is level at 300 K.", "Halving or doubling the broadening changes it by over a fifth, so it isn't converged.", "Among the 16 checked alloys that were calculated at under 100 µΩ cm, one constant did nearly as well as this method (27% against 24%), and so good a conductor can need a larger cell."]}}, "density_of_states": {"method": "Our sums over the same levels, in r²SCAN without spin, by our plane-wave PAW DFT code, each broadened by exp(−x²/s²) with s = 0.15 eV, and counting both spins.", "known_error": "It wasn't checked against measurements. A measured Sommerfeld coefficient is larger than the bare one, by the electrons' coupling to vibrations and spins.", "at_the_fermi_level_per_ev_and_atom": 0.25}, "run_times": ["r²SCAN ground state and Kubo–Greenwood sums in our DFT code (101 atoms): 200 s on 16 vCPUs (AMD EPYC)."]}